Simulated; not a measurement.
{"material": "amorphous SiO₂/largely crystalline HfO₂ with an oxide layer of 75% Ho and 25% U", "family": "dipole layers between amorphous silica and largely crystalline hafnia", "design": {"dopant": "U", "codopant": "Ho", "share": 75}, "added_cations_1e14_per_cm2": {"Ho": 5.44, "U": 1.81}, "method": "Learned potentials made this structure. NEP89 quenched the two films, and PET-MAD relaxed them, and then, with every mass set to 25 u, melted the middle of the stack at 5000 K, held it at 3200 K for 4.5 ps, cooled it to 1400 K in 9 ps and then to 100 K, and relaxed it. r²SCAN in our DFT code at 500 eV (PAW, Γ point, dipole correction) then relaxed it for up to 12 steps, towards 0.12 eV/Å. Atoms tagged 0 stayed where the potentials put them, and those tagged 2 moved as one body. The undoped stacks' and crystalline oxides' values were calculated beforehand in our DFT code, with the same PAW files. A threshold shift is the vacuum step of a blank, which is the same stack with a layer of HfO₂, less this stack's. The learned potential is poor for open 4f shells, so it melted Y in place of Ho, and only the DFT relaxation tells the two apart. There Ho is trivalent, with its 4f electrons held in the core, so their levels are left out of the gap.", "check_against_measurements": "This method missed its check: for six elements, differences between mean shifts were 0.32 V off, where 0.25 was allowed and predicting no change gives 0.44. That supports a large change's direction, and not its size. The other quantities are unchecked. No measured shift was compared for Ho. No measured shift was compared for U.", "limits": "There is no silicon channel, gate metal or fixed charge, and the layer was put at the interface by hand. The potentials have no explicit long-range electrostatics. PET-MAD's energies favour large dipoles more than r²SCAN's do, so it probably exaggerates differences between layers. The slab's free faces can set its gap. The melt's height is fixed by an assumed volume for each oxide, which the added thickness mostly repeats.", "note": "This is one small glass. Its step scatters from glass to glass by 0.6 to 1.2 V, depending on the layer, so only the mean of many is a prediction. A state's shares are as our DFT code divides it among the atoms, and another division would give other shares.", "caution": "Some of these results are doubtful; see the notes after them.", "zero_of_the_shifts": "The blank only adds HfO₂ to HfO₂, which should shift nothing, yet its vacuum step lies 0.26 ± 0.05 V from that of the stack with no layer, for an unknown cause. So the zero of these shifts is unsure by about that much, and those from the blank were mostly more negative than the measured ones. This layer's mean shift is negative from the blank and positive from the stack with no layer, so the calculation doesn't show which way it moves a threshold.", "threshold_shift_of_all_cells_V": {"mean": -0.225, "standard_error": 0.073, "cells": 126, "mean_from_the_stack_with_no_layer": 0.042}, "r2SCAN": {"vacuum_step_hafnia_less_silica_eV": -1.929, "slab_gap_eV": 1.747, "highest_filled_state_shares": {"Si": 0.04, "O": 0.93, "Hf": 0.0, "Ho": 0.01, "U": 0.02}, "lowest_empty_state_shares": {"Si": 0.0, "O": 0.13, "Hf": 0.01, "Ho": 0.0, "U": 0.86}, "threshold_shift_V": 0.385, "largest_force_left_eV_per_angstrom": 0.057, "dopants": {"Ho": {"effective_coordination_number": 5.34, "oxygen_bond_angstrom": 2.251, "share_of_its_oxygens_on_Si": 0.39, "share_of_its_oxygens_on_Hf": 0.61}, "U": {"effective_coordination_number": 4.53, "oxygen_bond_angstrom": 2.034, "share_of_its_oxygens_on_Si": 0.09, "share_of_its_oxygens_on_Hf": 0.64}}, "Si_O_Si_bridges": 43, "oxygens_on_one_Si": 10, "O_O_bonds": 0}, "structure_from_the_learned_potentials": {"cell_angstrom": [10.5, 10.5, 29.0], "elements": "Si O Si Si Si O O O O Si O O Si O O O O O Si O O Si O O Si Si O Si O Si O O O O Si O O Si O Si O O O Si Si O Si Si Si O Si O O O Si O O O O O O O O Si O O O O O Si O O Hf O Hf O O O O O O Hf O O O Hf Hf O Hf O O Hf Hf Hf O O Hf O Hf O O Hf Hf Hf O Hf O O O Hf O O Hf Hf Hf O O O O O O Hf O O Hf O O O O O O O O O O Hf O O Hf Hf O O O O Ho O Ho Ho O O O O O O O O O Ho O U O O Ho Ho O O U", "tags": "00001001110001000001110011011001110110111000011011000011100110111100100022121212221221212222211121112112212222112212212112211122222111111211111111111111111111111111111", "positions_angstrom": [[8.664, 9.329, 6.023], [10.185, 8.838, 5.962], [7.684, 6.596, 5.876], [7.259, 2.282, 8.302], [8.894, 8.397, 11.011], [2.057, 10.131, 5.944], [5.978, 1.662, 7.508], [0.394, 9.225, 14.524], [6.096, 9.308, 12.588], [2.747, 2.317, 8.939], [9.453, 3.037, 5.029], [3.985, 9.291, 7.419], [4.941, 5.082, 6.049], [10.22, 0.058, 9.201], [10.035, 4.465, 7.278], [1.264, 8.725, 8.008], [8.048, 9.364, 7.543], [1.68, 3.224, 8.075], [7.469, 8.053, 8.342], [4.458, 7.595, 11.688], [3.515, 7.397, 9.259], [5.817, 9.442, 14.204], [6.226, 5.941, 5.533], [8.746, 0.332, 5.413], [5.17, 4.368, 9.01], [3.792, 6.549, 10.619], [8.416, 2.32, 7.187], [9.17, 0.808, 10.241], [4.072, 3.197, 9.159], [5.539, 1.998, 5.962], [4.389, 0.881, 5.692], [10.339, 3.809, 14.262], [10.307, 8.127, 10.231], [7.824, 1.304, 9.465], [3.386, 0.126, 6.733], [2.409, 1.626, 10.392], [0.547, 4.978, 9.73], [2.026, 5.938, 5.897], [8.824, 10.047, 11.312], [4.907, 9.157, 11.502], [6.665, 3.684, 8.939], [6.88, 1.986, 5.04], [7.811, 8.13, 5.275], [4.512, 8.522, 8.72], [0.859, 4.606, 8.192], [9.854, 1.983, 11.03], [2.475, 0.298, 11.329], [1.22, 8.806, 6.386], [1.131, 5.085, 11.264], [6.348, 8.061, 14.935], [9.922, 4.499, 5.649], [8.8, 5.603, 5.254], [1.813, 5.718, 7.498], [5.887, 7.891, 8.202], [9.591, 5.068, 13.51], [1.659, 3.742, 11.891], [3.898, 10.335, 11.924], [4.932, 5.23, 7.653], [3.539, 5.602, 5.431], [1.905, 9.594, 10.414], [1.731, 0.476, 12.776], [0.9, 5.006, 5.133], [5.067, 9.47, 9.927], [0.671, 9.247, 9.418], [7.771, 8.012, 9.914], [9.161, 1.21, 13.718], [4.967, 3.49, 5.738], [1.839, 7.519, 5.644], [4.245, 9.505, 14.644], [8.409, 1.913, 5.616], [7.998, 6.759, 7.49], [3.024, 1.074, 7.977], [6.191, 5.382, 22.445], [7.303, 3.632, 22.154], [4.712, 0.098, 19.783], [10.024, 0.13, 21.957], [8.545, 1.852, 19.917], [7.633, 1.883, 23.968], [1.354, 4.596, 17.026], [4.824, 1.879, 23.92], [10.023, 3.625, 21.953], [3.527, 0.129, 23.544], [10.433, 5.645, 12.258], [2.055, 0.128, 22.152], [7.304, 0.134, 22.155], [1.882, 8.889, 18.517], [0.939, 1.879, 22.434], [8.674, 5.389, 20.066], [0.941, 8.879, 22.436], [2.383, 8.88, 23.966], [2.382, 1.882, 23.96], [8.779, 3.629, 23.542], [0.941, 5.378, 22.435], [9.744, 3.469, 19.836], [3.67, 2.744, 16.545], [3.443, 8.939, 19.86], [6.192, 8.883, 22.443], [5.968, 5.436, 20.219], [9.772, 7.12, 19.859], [8.402, 7.178, 18.247], [4.775, 0.132, 21.961], [4.57, 7.207, 19.826], [1.975, 5.515, 18.653], [8.778, 0.132, 23.544], [7.635, 5.38, 23.971], [2.075, 10.054, 14.815], [10.077, 1.88, 23.913], [4.825, 5.381, 23.919], [2.053, 7.129, 22.153], [6.189, 1.882, 22.444], [8.456, 3.886, 18.154], [4.272, 5.882, 15.635], [3.527, 7.128, 23.545], [3.525, 3.629, 23.544], [9.92, 0.186, 19.764], [10.022, 7.128, 21.953], [4.825, 8.879, 23.916], [5.977, 8.878, 20.319], [2.382, 5.379, 23.965], [2.531, 9.078, 16.563], [5.578, 1.937, 20.207], [8.781, 7.13, 23.544], [7.635, 8.886, 23.97], [0.593, 1.892, 20.357], [4.593, 3.791, 19.886], [5.842, 7.352, 18.206], [4.774, 7.13, 21.96], [10.077, 5.377, 23.91], [4.774, 3.63, 21.961], [2.054, 3.631, 22.148], [10.077, 8.875, 23.912], [5.695, 3.831, 18.176], [0.695, 8.908, 20.302], [2.798, 3.457, 19.003], [3.247, 7.071, 18.17], [5.041, 4.214, 16.195], [0.678, 5.258, 20.194], [7.303, 7.133, 22.16], [7.343, 8.909, 18.704], [7.234, 5.49, 18.517], [6.698, 1.977, 12.371], [5.946, 10.422, 18.215], [0.08, 2.664, 17.952], [3.475, 5.522, 20.133], [6.979, 5.969, 14.384], [6.896, 5.332, 16.446], [9.801, 4.264, 16.351], [7.352, 1.791, 18.086], [1.571, 1.254, 15.659], [8.693, 8.89, 20.166], [0.787, 0.048, 18.267], [7.939, 2.549, 15.855], [8.109, 4.466, 13.127], [8.544, 10.439, 18.126], [3.266, 0.775, 18.597], [4.876, 5.378, 10.264], [0.706, 7.182, 18.397], [0.476, 2.261, 12.792], [6.867, 0.093, 14.655], [7.407, 2.299, 13.98], [9.197, 6.006, 14.804], [5.844, 3.778, 14.47], [4.43, 7.834, 16.383], [8.932, 9.548, 13.807], [2.375, 6.132, 11.214], [8.638, 7.813, 12.473], [2.015, 2.089, 17.544]]}, "structure_after_r2SCAN": {"cell_angstrom": [10.5, 10.5, 29.0], "elements": "Si O Si Si Si O O O O Si O O Si O O O O O Si O O Si O O Si Si O Si O Si O O O O Si O O Si O Si O O O Si Si O Si Si Si O Si O O O Si O O O O O O O O Si O O O O O Si O O Hf O Hf O O O O O O Hf O O O Hf Hf O Hf O O Hf Hf Hf O O Hf O Hf O O Hf Hf Hf O Hf O O O Hf O O Hf Hf Hf O O O O O O Hf O O Hf O O O O O O O O O O Hf O O Hf Hf O O O O Ho O Ho Ho O O O O O O O O O Ho O U O O Ho Ho O O U", "tags": "00001001110001000001110011011001110110111000011011000011100110111100100022121212221221212222211121112112212222112212212112211122222111111211111111111111111111111111111", "positions_angstrom": [[8.664, 9.329, 6.023], [10.185, 8.838, 5.962], [7.684, 6.596, 5.876], [7.259, 2.282, 8.302], [8.838, 8.506, 11.023], [2.057, 10.131, 5.944], [5.978, 1.662, 7.508], [-0.072, 9.798, 14.429], [6.042, 9.682, 12.5], [2.778, 2.356, 8.895], [9.453, 3.037, 5.029], [3.985, 9.291, 7.419], [4.941, 5.082, 6.049], [10.18, 0.081, 9.142], [10.035, 4.465, 7.278], [1.264, 8.725, 8.008], [8.048, 9.364, 7.543], [1.68, 3.224, 8.075], [7.469, 8.053, 8.342], [4.602, 7.693, 11.687], [3.527, 7.422, 9.314], [5.57, 10.049, 14.062], [6.226, 5.941, 5.533], [8.746, 0.332, 5.413], [5.206, 4.393, 9.01], [3.89, 6.592, 10.661], [8.416, 2.32, 7.187], [9.195, 0.888, 10.191], [4.097, 3.233, 9.148], [5.539, 1.998, 5.962], [4.389, 0.881, 5.692], [9.876, 4.101, 13.979], [10.269, 8.217, 10.286], [7.807, 1.324, 9.477], [3.386, 0.126, 6.733], [2.376, 1.76, 10.351], [0.616, 5.048, 9.724], [2.026, 5.938, 5.897], [8.804, 10.163, 11.295], [4.88, 9.307, 11.432], [6.69, 3.7, 8.921], [6.88, 1.986, 5.04], [7.811, 8.13, 5.275], [4.512, 8.522, 8.72], [0.859, 4.606, 8.192], [9.926, 2.064, 10.929], [2.391, 0.416, 11.226], [1.22, 8.806, 6.386], [1.157, 5.232, 11.258], [6.277, 8.772, 14.849], [9.922, 4.499, 5.649], [8.8, 5.603, 5.254], [1.813, 5.718, 7.498], [5.887, 7.891, 8.202], [9.392, 5.477, 13.208], [1.525, 3.891, 11.991], [3.799, 10.426, 11.816], [4.932, 5.23, 7.653], [3.539, 5.602, 5.431], [1.874, 9.68, 10.338], [1.582, 0.635, 12.612], [0.9, 5.006, 5.133], [5.06, 9.547, 9.863], [0.632, 9.281, 9.387], [7.754, 8.064, 9.918], [8.791, 1.621, 13.439], [4.967, 3.49, 5.738], [1.839, 7.519, 5.644], [3.999, 9.97, 14.426], [8.409, 1.913, 5.616], [7.998, 6.759, 7.49], [3.024, 1.074, 7.977], [5.848, 6.103, 22.056], [6.96, 4.353, 21.766], [4.395, 0.816, 19.39], [9.681, 0.851, 21.568], [8.227, 2.562, 19.554], [7.29, 2.604, 23.58], [0.987, 5.188, 16.677], [4.481, 2.601, 23.532], [9.68, 4.346, 21.564], [3.184, 0.85, 23.155], [10.453, 5.978, 12.109], [1.712, 0.85, 21.763], [6.961, 0.855, 21.766], [1.548, 9.517, 18.175], [0.596, 2.6, 22.045], [8.318, 6.112, 19.691], [0.598, 9.6, 22.048], [2.039, 9.601, 23.578], [2.039, 2.603, 23.571], [8.436, 4.35, 23.153], [0.598, 6.099, 22.046], [9.413, 4.173, 19.479], [3.32, 3.461, 16.107], [3.135, 9.654, 19.444], [5.849, 9.605, 22.054], [5.629, 6.137, 19.825], [9.431, 7.822, 19.47], [8.085, 7.895, 17.86], [4.432, 0.853, 21.572], [4.243, 7.89, 19.464], [1.654, 6.163, 18.281], [8.435, 0.853, 23.155], [7.292, 6.102, 23.582], [1.69, 10.499, 14.608], [9.734, 2.601, 23.524], [4.482, 6.102, 23.531], [1.71, 7.85, 21.764], [5.846, 2.604, 22.055], [8.143, 4.574, 17.813], [3.935, 6.499, 15.275], [3.184, 7.85, 23.156], [3.182, 4.35, 23.155], [9.613, 0.901, 19.356], [9.679, 7.849, 21.564], [4.482, 9.6, 23.528], [5.653, 9.596, 19.928], [2.039, 6.1, 23.577], [2.29, 9.621, 16.292], [5.279, 2.656, 19.813], [8.438, 7.851, 23.156], [7.292, 9.607, 23.582], [0.278, 2.61, 19.966], [4.276, 4.499, 19.493], [5.537, 8.028, 17.86], [4.431, 7.851, 21.571], [9.734, 6.099, 23.521], [4.431, 4.351, 21.572], [1.711, 4.352, 21.76], [9.734, 9.596, 23.524], [5.37, 4.541, 17.768], [0.358, 9.598, 19.926], [2.478, 4.17, 18.606], [2.944, 7.687, 17.83], [4.824, 4.89, 15.736], [0.335, 5.94, 19.807], [6.96, 7.854, 21.771], [7.032, 9.628, 18.312], [6.91, 6.208, 18.118], [6.523, 2.529, 12.037], [5.63, 11.148, 17.843], [-0.238, 3.225, 17.557], [3.128, 6.204, 19.798], [6.897, 6.676, 13.933], [6.615, 6.036, 16.034], [9.414, 4.79, 16.021], [7.005, 2.501, 17.755], [1.282, 1.83, 15.204], [8.368, 9.611, 19.771], [0.518, 0.701, 17.886], [7.587, 3.212, 15.58], [7.895, 5.096, 12.692], [8.229, 11.176, 17.757], [2.985, 1.577, 18.193], [4.955, 5.418, 10.275], [0.379, 7.835, 18.026], [0.308, 2.44, 12.823], [6.435, 0.853, 14.418], [7.177, 2.927, 13.647], [9.034, 6.407, 14.528], [5.644, 4.477, 14.014], [4.178, 8.393, 16.083], [8.493, 10.016, 13.643], [2.491, 6.169, 11.287], [8.393, 8.024, 12.492], [1.708, 2.814, 17.115]]}, "notes_on_the_results": {"known_limit": "Where our DFT code holds a lanthanide's 4f shell in the core, it uses pslibrary's PAW files with an added f projector. That projector was set by agreement with VASP, so a repeat in VASP isn't wholly independent. "}, "run_times": ["melt and quench of 2 cells with the learned potential PET-MAD, 64 runs (167 atoms): 2,405 to 5,706 s each on 4 vCPUs (AMD EPYC, Intel Xeon).", "r²SCAN relaxation in our DFT code, 128 runs (167 atoms): 357 to 2,439 s each on 16 vCPUs (AMD EPYC, Intel Xeon).", "HSE06 single point in our DFT code, 4 runs (167 atoms): 671 to 1,507 s each on 16 vCPUs (AMD EPYC, Intel Xeon)."]}